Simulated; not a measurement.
{"formula": "BiSiTe3", "space_group": "R-3", "property": "point defect", "of": {"defect": "Bi vacancy"}, "method": {"name": "r²SCAN+rVV10 supercell at one k-point, searched from several starting structures in PBEsol, corrected for its size, and set against HSE06's band edges", "program": "VASP 6.6.1, with our DFT code for the band edges and the permittivity, and pydefect 0.10.1 for the correction", "known_error": "This sort of defect wasn't checked systematically, but donors' levels deeper than 0.1 eV were 0.4 eV from measured ones on average, and anion vacancies' 0.6 eV, and localised holes were up to 0.8 eV too deep; formation energies were 0.5 eV off for Schottky and Frenkel pairs, nearly all in halides, and a like calculation of neutral oxygen vacancies was 0.8 eV off."}, "notes": ["Charges from +3 to −3 were calculated, in a supercell of 50 atoms whose images lie 11.1 Å apart. There, at one mean-value k-point, away from Γ, VASP relaxed 23 defect structures with PBEsol, and then, with r²SCAN+rVV10, the best at each charge that the defect held. A relaxation stops, often at its first step in the second functional, once it is predicted to gain under 4 meV more in the first or 8 meV in the second, and that gain is counted. One that runs out of steps may have up to 50 meV left. The size correction (after Kumagai and Oba) uses a static permittivity of 10 to 33 by axis.", "Only the nearest neighbours are listed, so longer bonds may be left out.", "The remaining notes are on the crystal's structure and ground state.", "The ground state's two gaps alone don't show whether spin–orbit coupling has inverted the bands.", "Without spin–orbit coupling, the gap in r²SCAN+rVV10 of a compound of Pb, Bi or Po can be far wider than the real one, as it is in PbTe and Bi₂Te₃.", "With spin–orbit coupling a gap in r²SCAN+rVV10 is usually too narrow, unless the bands are inverted, so it needn't be nearer the real one than the gap without."], "caution": "Some of these results are doubtful; see the notes after them.", "structure": {"cell": {"a": 7.302, "c": 21.84}, "sites": [["Bi", "6c", 0, 0, 0.1671], ["Si", "6c", 0, 0, 0.4471], ["Te", "18f", 0.002, 0.3272, 0.591]], "relaxed_in": "r²SCAN+rVV10", "starting_structure": "a calculated one from the Open Quantum Materials Database"}, "values": {"host_band_gap_eV": 1.24, "stable_charges": [-1, -2, -3], "further_charges_may_be_stable": true, "transition_levels": [{"charges": "-1/-2", "above_valence_band_eV": null, "below_conduction_band_eV": null}, {"charges": "-2/-3", "above_valence_band_eV": 0.15, "below_conduction_band_eV": 1.09}], "formation_energy_with_fermi_level_at_valence_band_top_eV": {"-1": null, "-2": 2.08, "-3": 2.23}, "formation_energy_with_fermi_level_in_mid_gap_eV": 0.37, "growth_for_these_energies": {"favours_the_defect": "most", "chemical_potentials_from_elements_at_0_K_eV": {"Bi": -0.86}, "in_equilibrium_with": ["elemental Te", "solid Si₂Te₃ from our own calculations"]}, "opposite_growth": {"chemical_potentials_from_elements_at_0_K_eV": {"Bi": -0.23}, "in_equilibrium_with": ["elemental Si", "solid Bi₂Te₃ from the Materials Project"], "adds_to_formation_energy_eV": 0.63}, "unpaired_electrons": {"-2": 1, "-3": 0}}, "ground_state": {"method": "r²SCAN+rVV10", "program": "our DFT code", "energy_above_hull_meV_per_atom": 0, "magnetic_order": "none"}, "notes_on_the_results": {"notes": ["From another starting structure this defect rearranged the whole cell, so a lower form exists, its energies are upper limits, and its levels may be wrong.", "Aligned by the mean electrostatic potential, HSE06's valence-band top lies 0.16 eV below r²SCAN+rVV10's, and its conduction-band bottom 0.06 eV above r²SCAN+rVV10's, whose gap is 1.02 eV with the supercell's settings. These values leave out spin–orbit coupling, which narrows the ground state's gap by 0.73 eV. Unless it is said below, a deep level stays put while those edges move, so its depth changes by that edge's shift.", "The level (−1/−2) isn't given: a further hole may well be held like the one before it, but this method can't show how deeply. At the level (−2/−3) the hole is localised on a pair of Te that were 4.20 Å apart, though it is at the point of spreading. Its energy is taken from the orbital that it empties, in the distorted cell with that orbital filled, since r²SCAN would spread it out, and moves with the valence-band top from r²SCAN to HSE06. In our tests holes that spread this far over their neighbours came out 0.2 to 0.3 eV too deep in a cell of the usual size. So this acceptor may really be shallow. At a charge of 0 the hole has a wide orbital made of the band's own states, so that hole's energy is counted from the valence-band top, and moves with it from r²SCAN to HSE06.", "At a charge of 0, with one unpaired electron, one Te atom nearby moves 1.0 Å towards the site, and then has 1 Si at 2.61 Å and 1 Te at 2.82 Å, while one other Te atom moves 0.9 Å towards the site. At a charge of −3, its 6 nearest Te (at first 3.16 Å away) move about 0.05 Å inwards. At a charge of −2 the defect has the localised hole. It is shared by two Te, which close from 4.20 to 3.76 Å and hold 36% and 15% of its orbital.", "The following capture's numbers are only for information, and aren't settled, since the carrier is loosely trapped, and in GaN such a one's emission came out 0.8 eV too low. At a charge of −2 the defect can capture an electron from the conduction-band bottom, which frees 1.09 eV. The atoms then move, by 5.5 amu^½ Å in mass-weighted distance, and give 0.33 eV to phonons, so the emission peaks at 0.76 eV. Of that relaxation, 0.10 eV is the correction for the cell's size, mostly for the ions' polarisation beyond it. The motion and its forces are only those within the cell. By the forces that set off that motion, the phonons' mean energy is 18 meV, and so the Huang–Rhys factor is 18. That makes the band 0.18 eV wide at half its height in the cold, and 0.31 eV at 300 K. The two states' parabolas cross 0.44 eV up, which is the classical barrier to capture without light. Any error in HSE06's gap passes into these energies.", "These further numbers aren't settled. By r²SCAN+rVV10's own states, at +1, 0, −1, −2 and −3, without the trapped one, (−1/−2) lies 0.08 eV inside the valence band, and (0/−3) lies 0.09 eV above the valence-band top. A carrier in a wide orbital is counted from its band edge there, and moves with it from r²SCAN to HSE06. The energy of so spread a hole depends on the cell. At its one k-point, the perfect crystal's highest filled level lies 0.34 eV below the valence-band top.", "Two or more of the vacancy's holes can bond the anions around it in many ways, and the search began from few of those. In our tests on cations' vacancies a wider one lowered some states by over 1 eV, and changed the stable charges of 25 of 38, mostly by adding a positive one low in the gap. So at the charges that hold that many holes the energy may be too high, and a stable charge or a level may be missing or wrong. The charge +1 would be stable if its energy weren't taken to move with the valence-band top from r²SCAN to HSE06. In our runs HSE06 gave about two thirds of such defects a positive charge, so any level near that band may be wrong, and +1 may be stable. Whether a charge more positive than −1 is stable isn't known, since that turns on an energy that this method can't give.", "These numbers aren't settled, and are only for information. With the Fermi level at the valence-band top, the formation energy came out at 2.26 eV at a charge of +1, 1.96 eV at 0 and 2.00 eV or less at −1. A bound isn't a run's energy, but that of the next charge with a weakly bound carrier added.", "With the Fermi level less than 0.50 eV below the conduction-band bottom its energy is below zero, so it would form until it had pushed the Fermi level back.", "The remark that a lower form exists rests on a run at a charge of −5, beyond the charges that were calculated here. So a further charge may be stable, but that doesn't show a lower form at any of these."]}, "run_times": {"this_property": ["Our DFT code, r²SCAN single point, 2 runs (10 atoms): 7 s (32 k-points) and 12 s (5×5×5 k-mesh) on 4 vCPUs (AMD EPYC).", "Our DFT code, r²SCAN single point with band energies, 3 runs (10 atoms): from 7 s (32 k-points, bands at 4 k-points) to 21 s (32 k-points, bands at 51 k-points) on 4 vCPUs (AMD EPYC), summing to 38 s.", "Our DFT code, HSE06 single point with band energies (10 atoms, 4×4×4 k-mesh, bands at 2 k-points): 1.7 min on 16 vCPUs (AMD EPYC).", "Our DFT code, r²SCAN DFPT Γ-point phonons, permittivity and Born charges with their ground state (10 atoms, 81 k-points, further k-points of its own for the field's response): 97 s on 16 vCPUs (AMD EPYC).", "pydefect, finite-size charge corrections, 29 runs: 2 to 4 s each on 4 vCPUs, summing to 65 s.", "Its runs, timed or not, include those on the perfect crystal, and any on an element, but not those behind its hull of competing phases."]}}